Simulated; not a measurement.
{"property": "cleavage", "host": "Ru", "host_structure": "fcc", "plane": "(1 0 0)", "series": ["The cleavage of fcc Ru", "The cleavage of fcc crystals on (1 0 0)"], "definition": "The work of separation is the energy to part the crystal at a cut, per unit area, and so is the sum of the two new faces' energies. The rigid one moves the two sides apart with no atom relaxed, and the traction is its slope with the opening. The cut is the one with the lowest relaxed work that was found in the plane's own cell, and the lowest work also counts any wider cell that was searched. Griffith's toughness is the stress intensity at which a sharp mode-I crack on this plane releases the lowest work, by anisotropic elasticity in plane strain. It is given as a range over the directions of the crack's front. It leaves out lattice trapping and plastic flow, so a ductile metal's real toughness is far higher. The z axis is the plane's normal, so a slab's upper face is (1 0 0).", "method": "r²SCAN in VASP 6.6.1 (a patched build), on 9 atoms that are 17.0 Å thick, in a cell of 2.68 × 2.68 Å, with about 12.5 Å of vacuum once they're apart. The learned potential PET-MAD ranked 1 cut of the plane's own cell, and searched the lowest for other forms, in 32 relaxations from shakes and bursts of heat. It searched 2 doubled cells and the 2×2 one likewise, for reconstructions and stepped cuts, in 271 more. r²SCAN then relaxed the starts that are listed, and every value and structure here is DFT's. No atom was added or removed, and a reconstruction of a longer period would be missed. Proposed forms in which a layer peels off, or a whole dense plane of a clean face slides onto other sites, were left out, since in a metastable crystal they begin another phase. The slab's middle, with 3 of its atoms, was held as in the crystal. The rest was relaxed on 162 k-points, and the energy is on 441 k-points, with Methfessel–Paxton smearing of 0.16 eV and, where its faces differ, a dipole correction. A relaxation had that only if the slab has a gap and its two vacuum levels differ by over 1 eV. The closed cell has the same points in the plane, and its cut was opened by lengthening its third vector, with fewer points along that as it opens, which can move the curve's tail by up to 3% of the work. All values are from plane waves to 600 eV and the PAW dataset Ru_sv_GW. Stresses were corrected for the basis's Pulay stress. Moments, parallel on each face, were tried on any d elements among the atoms that lose bonds. A magnetic state is given if it's over 4 meV lower, so where moments are just setting in, a traction can be too high by a few per cent of the peak. PBEsol, RPBE and r²SCAN+rVV10 repeated the key energies, and the traction at r²SCAN's peak, as single points on its structures, strained to their own lattices, but for r²SCAN+rVV10, which is on r²SCAN's. The other functionals had the starting moments of r²SCAN's magnetic states, and tried no others. Bader's charges are from critic2. Neighbours are listed out to 3.26 Å, or to 1.22 times the nearest one's distance if that is more, and gaps are those on the k-mesh. There is no spin–orbit coupling, zero-point motion or temperature.", "known_errors": "The main method missed its check against published measurements, most of them taken from abstracts or at second hand: Griffith's toughness was off by 64% (1.3 MPa√m) at the median of 12 measured planes of metallic crystals, and too low in 9, as plastic flow adds to the real one, and the order was right in 60% of the pairs whose measurements differ by over 30%. The plane of lowest toughness was one that is seen to cleave most readily in 36 of 47 crystals. In a sample of planes, a finer k-mesh or a thicker slab moved the work by under 1%, but by 3% where a face reconstructs deeply. Single points in a second code, our DFT code, on the same structures gave most works within 2%, and all within about 4%. With dispersion a slab still attracts its images: twice the vacuum raised such functionals' works by up to 0.013 J/m², which is 3% of a layered crystal's. A harder search of the wider cells was then added wherever a wider form competes, except in metallic elements, but such a plane may have a still lower one. The traction is that of the cut of the lowest rigid work, and on the learned potential another cut's peak is over 10% lower in 4% of planes.", "doubts": ["Some of these results are doubtful; see the notes after them."], "rigid_work_of_separation_J_per_m2": {"r2SCAN": 6.77, "PBEsol": 7.17, "RPBE": 5.78, "r2SCAN+rVV10": 7.6}, "relaxed_work_of_separation_J_per_m2": {"r2SCAN": 6.5, "PBEsol": 6.9, "RPBE": 5.52, "r2SCAN+rVV10": 7.3}, "agreement_on_the_lowest_work": "The methods span 1.78 J/m², or 27% of their mean size.", "peak_traction_GPa": {"r2SCAN": 43.5, "PBEsol": 46.1, "RPBE": 38.2, "r2SCAN+rVV10": 45.9}, "agreement_on_the_traction": "The methods span 7.9 GPa, or 18% of their mean size.", "opening_at_the_peak_r2SCAN_ang": 0.6, "Griffith_toughness_r2SCAN_MPa_sqrt_m": [1.77, 1.81], "stiffness_along_the_normal_r2SCAN_GPa": 502, "cut": {"bonds_broken_in_the_cell": "4 Ru–Ru of 2.68 Å", "outermost_atoms": "1 Ru on both faces", "gap_between_its_atomic_planes_ang": 1.89, "bonds_broken_per_nm2": 55.8, "rigid_work_per_broken_bond_r2SCAN_eV": 0.76}, "perfect_crystal_r2SCAN": {"space_group": "Fm-3m (225)", "conventional_cell_to_which_the_indices_refer": {"a_ang": 3.785}, "atoms": [{"element": "Ru", "neighbours_ang": "12 Ru at 2.676", "bader_charge_e": 0.0}]}, "rigid_opening_r2SCAN": {"columns": ["opening_ang", "energy_J_per_m2", "traction_GPa", "largest_moment_muB"], "rows": ["0 | 0.0 | -0.08 | –", "0.15 | 0.17 | 21.6 | –", "0.3 | 0.601 | 35.1 | –", "0.45 | 1.183 | 41.8 | –", "0.6 | 1.826 | 43.5 | –", "0.8 | 2.681 | 41.6 | –", "1.05 | 3.654 | 36.2 | –", "1.4 | 4.742 | 26.3 | –", "1.9 | 5.732 | 14.5 | 0.7", "2.6 | 6.39 | 5.75 | 0.84", "3.6 | 6.687 | 1.45 | 0.9", "apart | 6.771 | – | 0.91"]}, "starts_on_the_coarser_mesh_r2SCAN": [{"start": "the rigid cut", "work_J_per_m2": 6.5, "ended": "as the one given"}, {"start": "a shake of the best", "work_J_per_m2": 6.5}], "relaxed_slab_r2SCAN": {"work_function_eV": 4.89, "outermost_atoms_of_either_face": [{"element": "Ru", "depth_ang": 0.0, "moved_outwards_ang": -0.11, "moved_sideways_ang": 0.0, "neighbours_ang": "4 Ru at 2.578, 4 Ru at 2.676", "bader_charge_e": -0.05}, {"element": "Ru", "depth_ang": 1.75, "moved_outwards_ang": 0.03, "moved_sideways_ang": 0.0, "neighbours_ang": "4 Ru at 2.578, 4 Ru at 2.676, 4 Ru at 2.732", "bader_charge_e": 0.05}], "structure": {"cell_ang": [[2.676, 0.0, 0.0], [0.0, 2.676, 0.0], [0.0, 0.0, 27.6]], "atoms_ang": ["Ru 1.338 1.338 6.359", "Ru 2.676 2.676 8.109", "Ru 4.014 4.014 10.080", "Ru 5.352 5.352 11.927", "Ru 6.691 6.691 13.820", "Ru 8.029 8.029 15.712", "Ru 9.367 9.367 17.559", "Ru 10.705 10.705 19.530", "Ru 12.043 12.043 21.280"]}}, "notes_on_the_results": {"doubts": ["From either of two starts, a single point for PBEsol's value kept under half the moments of the state that it repeats, so it may be another magnetic state's.", "From either of two starts, a single point for RPBE's value kept under half the moments of the state that it repeats, so it may be another magnetic state's.", "r²SCAN gave the host's atoms at the faces moments of up to 0.91 μB, though the crystal isn't a magnet. It tends to overstate metals' magnetism."]}, "run_times": ["r²SCAN relaxation of the crystal, in VASP (1 atoms): 188 s on 16 vCPUs (AMD EPYC).", "a search of cuts and their faces on the learned potential PET-MAD (9 atoms): 60 s on 16 vCPUs (Intel Xeon).", "r²SCAN relaxation of a slab, in VASP (9 atoms): 654 s on 16 vCPUs (AMD EPYC).", "r²SCAN trial of moments, in VASP (9 atoms): 801 s on 16 vCPUs (AMD EPYC).", "r²SCAN relaxation of a slab, from a shake, in VASP (9 atoms): 1,336 s on 16 vCPUs (Intel Xeon).", "r²SCAN single point of the closed cell, in VASP (9 atoms): 281 s on 16 vCPUs (AMD EPYC).", "r²SCAN single point of a slab, in VASP, 2 runs (9 atoms): 290 to 788 s each on 16 vCPUs (AMD EPYC, Intel Xeon).", "r²SCAN single point of a partly opened cut, in VASP, 10 runs (9 atoms): 283 to 2,407 s each on 16 vCPUs (AMD EPYC, Intel Xeon).", "PBEsol relaxation of the crystal, in VASP (1 atoms): 27 s on 16 vCPUs (AMD EPYC).", "PBEsol single point of the closed cell, in VASP (9 atoms): 219 s on 16 vCPUs (AMD EPYC).", "PBEsol single point of a slab, in VASP, 3 runs (9 atoms): 163 to 682 s each on 16 vCPUs (AMD EPYC).", "PBEsol single point of a partly opened cut, in VASP (9 atoms): 206 s on 16 vCPUs (Intel Xeon).", "RPBE relaxation of the crystal, in VASP (1 atoms): 34 s on 16 vCPUs (AMD EPYC).", "RPBE single point of the closed cell, in VASP (9 atoms): 221 s on 16 vCPUs (AMD EPYC).", "RPBE single point of a slab, in VASP, 3 runs (9 atoms): 149 to 790 s each on 16 vCPUs (AMD EPYC).", "RPBE single point of a partly opened cut, in VASP (9 atoms): 152 s on 16 vCPUs (Intel Xeon).", "r²SCAN+rVV10 single point of the closed cell, in VASP (9 atoms): 265 s on 16 vCPUs (AMD EPYC).", "r²SCAN+rVV10 single point of a slab, in VASP, 2 runs (9 atoms): 399 to 881 s each on 16 vCPUs (AMD EPYC).", "r²SCAN+rVV10 single point of a partly opened cut, in VASP (9 atoms): 527 s on 16 vCPUs (AMD EPYC).", "a search of faces in a wider cell on the learned potential PET-MAD, 3 runs (18 to 36 atoms): 120 to 612 s each on 16 vCPUs (AMD EPYC).", "r²SCAN phonons and stiffness of the unstrained crystal, in VASP (32 atoms): 2,394 s on 32 vCPUs (AMD EPYC)."]}